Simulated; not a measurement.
{"formula": "C10H8Cl2CuN2", "space_group": "C2/c", "property": "effective masses", "method": {"name": "r²SCAN+rVV10 without spin–orbit coupling or phonons, as the bare bands' conductivity masses, averaged over each edge's carriers at 300 K", "program": "The DFT code and BoltzTraP2 26.3.1"}, "notes": ["A carrier's mass is the harmonic mean over directions.", "The distance to the next band is the least at one k-point, among the states within 0.1 eV of the edge.", "A density-of-states mass is that of one band with both spins which would hold as many carriers.", "The moments are held in their order, which a real crystal may have lost at 300 K. Another order, even of nearly the same energy, can halve or double a heavy mass.", "Values are capped at 50 mₑ. A heavier mass is only rough, and the interpolation's noise can make it far too light.", "Coordinates of k are in the reciprocal axes of the conventional cell.", "The remaining notes are on the crystal's structure and ground state.", "r²SCAN binds monovalent Cu in halides too weakly against divalent Cu and the metal, by 0.3 to 0.5 eV for each Cu atom in our tests against measurement. So it makes the real CuCl, CuBr and CuI unstable, and halides with less Cu too stable.", "Without a U, the gap in r²SCAN+rVV10 of a compound with moments on an open d shell can be several times too narrow.", "r²SCAN+rVV10 can choose the wrong magnetic order, or give one to a crystal that really has none."], "caution": "Some of these results are doubtful; see the notes after them.", "values": {"electron_mass_mₑ": 13, "electron_masses_by_direction_mₑ": {"along b": 8.2, "at 31° from [101]": 10, "at 15° from [10−1]": "over 50"}, "electron_density_of_states_mass_mₑ": 9.4, "effective_density_of_conduction_states_at_300_K_per_cm3": 7.2e+20, "conduction_bottom_at": "near k = (0, 0.37, 0)", "distance_to_the_next_conduction_band_of_its_spin_eV": 0.0, "distance_to_the_conduction_bottom_of_the_other_spin_eV": 0.42, "hole_mass_mₑ": 4.7, "hole_masses_by_direction_mₑ": {"at 25° from [101]": 2.4, "along b": 5.0, "at 20° from [10−1]": 39}, "hole_density_of_states_mass_mₑ": 3.5, "effective_density_of_valence_states_at_300_K_per_cm3": 1.7e+20, "valence_top_at": "zone-boundary point k = (1, 0, 0)", "distance_to_the_next_valence_band_of_its_spin_eV": 0.0, "distance_to_the_valence_top_of_the_other_spin_eV": 0.29}, "structure": {"cell": {"a": 16.46, "b": 8.992, "c": 7.104, "beta": 110.41}, "sites": [["N", "8f", 0.0741, 0.2379, 0.3992], ["H", "8f", 0.062, 0.3887, 0.8517], ["H", "8f", 0.1712, 0.1162, 0.598], ["H", "8f", 0.2047, 0.4083, 0.1183], ["H", "8f", 0.2382, 0.1596, 0.2476], ["Cu", "4e", 0, 0.0672, 0.25], ["C", "8f", 0.0421, 0.3734, 0.3309], ["C", "8f", 0.0876, 0.4972, 0.9085], ["C", "8f", 0.1503, 0.2281, 0.5485], ["C", "8f", 0.1679, 0.4917, 0.5595], ["C", "8f", 0.1996, 0.3525, 0.6325], ["Cl", "8f", 0.089, 0.1082, 0.9461]], "relaxed_in": "r²SCAN+rVV10", "starting_structure": "a measured one from the Crystallography Open Database"}, "ground_state": {"method": "r²SCAN+rVV10", "program": "dft", "energy_above_hull_meV_per_atom": 248, "magnetic_order": "ferromagnetic", "kind_of_order_is_decided_in_this_method": false}, "notes_on_the_results": {"notes": ["Electrons, whose edge lies at a point near k = (0, 0.37, 0): 8.17 mₑ along b, 10.3 at 31° from [101] and 66 at 15° from [10−1], with a harmonic mean of 12.8. Their density-of-states mass, that of one band with both spins which would hold as many carriers as all their valleys do, is 9.39 mₑ. At the edge's own wavevector, the next band of its spin lies 0.06 eV higher. Among the states within 0.1 eV of the edge, that vertical distance falls to zero. The other spin's edge lies about 0.42 eV higher.", "HSE06 puts the conduction bottom at zone-boundary point k = (1, 0, 0), so the electrons' masses may differ from these.", "The gap of these bands, 1.46 eV, is well under HSE06's, 3.17, but HSE06 can overstate the gaps of such compounds, so either may be the nearer.", "The remaining notes are on the crystal's structure and ground state.", "The magnetic order is undecided, since the lowest states are too close to rank with confidence.", "The gap depends on the order: in r²SCAN+rVV10 and on the same k-points, another state, with opposed spins and no net moment, has a gap that is 0.12 eV wider."], "on_the_method": {"known_error": "We have no test on magnets or on crystals of molecules or on bands as narrow as its electrons' and holes', whose masses depend strongly on the functional, and whose real carriers often hop as small polarons."}}, "run_times": {"this_property": ["r²SCAN+rVV10 single point with band energies, 5 runs (46 atoms, 128 k-points, spin-polarised): from 47 s (bands at 1 k-point) to 4.7 min (bands at 320 k-points) on 16 vCPUs (Intel Xeon), summing to 12 min.", "BoltzTraP2, band interpolation and Boltzmann transport (46 atoms, 8 bands, 264 irreducible k-points): 5 s on 4 vCPUs (AMD EPYC).", "Together these used 3.3 vCPU-hours."]}}